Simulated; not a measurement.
{"formula": "NbCoRuGa", "space_group": "F-43m", "property": "optical response and colour of a metal", "method": {"name": "r²SCAN", "program": "dft", "known_error": "In our tests on 21 metals, its reflectance near 633 nm missed the measured one by 4 percentage points in the median, but by 19 to 28 in copper, TiN and AuAl₂, and in an earlier test by 38 in VN."}, "notes": ["The spectrum is that of independent particles, without local fields or spin–orbit coupling. The free electrons' damping isn't calculated, but taken as 0.1 eV. The transitions between bands are smeared by 0.1 eV, and their lifetimes, which would smooth peaks and dips, are left out.", "A reflectance is a flat surface's at normal incidence, and the colour is that of its mirror reflection in daylight. They and ε are means over polarisations. The film is free-standing and has that mean ε, and the sunlight is AM1.5G. The sphere is far smaller than the wavelength, and a value for a range is a mean over photon energy. The dip is the lowest clear local minimum from 390 to 750 nm, and its place is only rough.", "These are the figures of the magnetic order that is given, and can change much with that order. The plasma energy and colour can be far off if the moments are false. Its magnetic order, with its orbitals, has less symmetry than the structure, and so adds to any difference between polarisations. Domains, or warmth, would average that part out.", "The lowest plasmon is taken as the first energy at which ε₁ rises through zero with an ε₂ under 2, or under 5 if that zero is sharp. The strongest peak of energy loss can lie far higher. Over 8 eV ε₁ often grazes zero, so the plasmon can be many eV wide, and another zero could have counted. Its energy hasn't been tested against measurement.", "The remaining notes are on the crystal's structure and ground state.", "r²SCAN puts the magnetic metals Cr, Fe and Co too low in energy beside many of their compounds, so one that has been made can seem unstable, most of all where that element is among its competing phases.", "r²SCAN can give a metal moments that are too large, or that the real one lacks, and can choose the wrong order."], "structure": {"cell": {"a": 6.075}, "sites": [["Nb", "4a", 0, 0, 0], ["Co", "4c", 0.25, 0.25, 0.25], ["Ru", "4d", 0.75, 0.75, 0.75], ["Ga", "4b", 0.5, 0.5, 0.5]], "relaxed_in": "r²SCAN", "starting_structure": "a calculated one from the Alexandria database"}, "values": {"unscreened_plasma_energy_of_free_electrons_eV": 2.77, "polarisation_of_plasmon_and_onset": "in the direction in which the crystal conducts best", "lowest_plasmon_eV": 16.03, "interband_onset_eV": null, "reflectance_percent": {"450 nm": 56, "550 nm": 51, "633 nm": 47, "650 nm": 47}, "permittivity_at_633_nm": {"ε1": 18, "ε2": 17}, "dip_in_reflectance": {"wavelength_nm": 630, "reflectance_percent": 47}, "interband_ε2": {"0.5 eV": 33, "0.75 eV": 19, "1 eV": 14, "1.25 eV": 21, "1.5 eV": 22, "2 eV": 16, "3 eV": 32, "5 eV": 12}, "colour_CIELAB": {"L*": 76, "a*": -2, "b*": -5, "C*": 5}, "sunlight_absorbed_by_an_opaque_piece_percent": 48, "daylight_through_a_10_nm_film_percent": 18, "width_of_hyperbolic_range_eV": null, "absorption_of_a_small_sphere_in_water_um2_per_um3": {"400 to 700 nm": 5.8, "700 to 1350 nm": 3.0}, "mean_interband_ε2_from_800_to_2500_nm": 20}, "ground_state": {"method": "r²SCAN", "program": "dft", "energy_above_hull_meV_per_atom": 67, "magnetic_order": "antiferromagnetic"}, "notes_on_the_results": {"notes": ["The free electrons' plasma energy is 2.77 eV (2.9 at 45° from a, 2.9 at 45° from a and 2.6 along b). The plasmon is given for light polarised in the direction in which the crystal conducts best. That polarisation's ε₁ first rises through zero at 0.60 eV, but with an ε₂ of 30 that is too damped to count as a plasmon. The lowest zero that is sharp, or has little loss, is the plasmon at 16.03 eV.", "Up to 8 eV, the mean ε₂ of the transitions between bands has local peaks of 22 at 1.6 eV and 36 at 3.2 eV. For light polarised in the direction in which the crystal conducts best, the ε₂ of the transitions between bands is already over 1 at 0.3 eV, the lowest energy that is looked at, so no onset is given. A clear window, in which it stays under 1 just above the plasmon, is looked for only where the plasmon lies under 5 eV.", "Between 0.5 and 5 eV, a small sphere of it in water absorbs with its most prominent peak at 1.88 eV, where its cross-section for each volume is 5.1 μm² per μm³ and ε is 14 + 18i for the polarisation that absorbs most. By 5 eV that cross-section has risen further, to 44. The sphere's plasmon needs ε₁ near −3.5 and a small ε₂.", "From 0.38 eV to 0.59 eV, ε₁ is negative for one polarisation and positive for another, and that is the widest of several such stretches. But to count as hyperbolic it has to be larger in size than ε₂ in both, and no such range is 0.05 eV wide. Within that stretch it comes nearest at 0.42 eV, where ε is −6.1 + 48i at 45° from a and 4.7 + 38i along b.", "The order of its spins splits polarisations that the structure makes alike, so its contrast between polarisations and any hyperbolic range may owe something to that order, and aren't given as values.", "The remaining notes are on the crystal's structure and ground state.", "The crystal's relaxation began in space group I-4m2 with 4 atoms in the primitive cell, and ended within 0.03 Å of the higher symmetry of space group F-43m."]}, "run_times": {"this_property": ["r²SCAN single point with independent-particle optics (8 atoms, 768 k-points, 384-point k-mesh for the optics, 126 bands, k·p interpolation between the k-points, spin-polarised): 5.4 min on 4 vCPUs (Intel Xeon)."]}}